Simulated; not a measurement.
{"formula": "CaO", "space_group": "Fm-3m", "property": "point defect", "of": {"defect": "interstitial Ca"}, "method": {"name": "HSE06 supercell at one k-point, with the atoms held where r²SCAN left them after a search in PBEsol, and corrected for its size", "program": "VASP 6.6.1, with our DFT code for the band gap and the permittivities, and pydefect 0.10.1 for the correction", "known_error": "This sort of defect wasn't checked systematically, but donors' levels deeper than 0.1 eV were 0.3 eV from measured ones on average, and anion vacancies' 0.5 eV."}, "notes": ["Charges from +2 to 0 were calculated, in a supercell of 54 atoms whose images lie 10.2 Å apart. There, at one mean-value k-point, away from Γ, VASP relaxed three defect structures with PBEsol, and then, with r²SCAN, the best at each charge that the defect held. A relaxation stops, often at its first step in the second functional, once it is predicted to gain under 4 meV more in the first or 8 meV in the second, and that gain is counted. One that runs out of steps may have up to 50 meV left. The size correction (after Kumagai and Oba) uses a static permittivity of 14.0.", "Only the nearest neighbours are listed, so longer bonds may be left out.", "The remaining notes are on the crystal's structure and ground state.", "The gap in r²SCAN is typically 20 to 30% too narrow, by our tests."], "caution": "Some of these results are doubtful; see the notes after them.", "values": {"host_band_gap_eV": 5.31, "stable_charges": [2, 1, 0], "further_charges_may_be_stable": true, "transition_levels": [{"charges": "+2/+1", "above_valence_band_eV": null, "below_conduction_band_eV": null}, {"charges": "+1/0", "above_valence_band_eV": null, "below_conduction_band_eV": null}]}, "structure": {"cell": {"a": 4.795}, "sites": [["Ca", "4a", 0, 0, 0], ["O", "4b", 0.5, 0.5, 0.5]], "relaxed_in": "r²SCAN", "starting_structure": "a measured one from the Crystallography Open Database"}, "ground_state": {"method": "r²SCAN", "program": "our DFT code", "energy_above_hull_meV_per_atom": 0, "magnetic_order": "none"}, "notes_on_the_results": {"notes": ["VASP then ran HSE06 on three of the defect's structures and on the perfect cell, with the atoms held. Those are the states that were stable in r²SCAN or might become so, and the hybrid hasn't tested any other charge. The valence-band top is the perfect cell's highest level, moved by r²SCAN's step from its k-point to the true top, and the gap of 5.3 eV is HSE06's by our DFT code.", "A carrier is widely spread in the hybrid. In so small a cell its exchange with itself and the size correction then make its level too deep, so that isn't settled.", "As the Fermi level rises through the gap, the defect's charge goes from +2 to +1, then 0. (+2/+1) isn't settled, and came out 4.93 eV above the valence-band top and 0.39 eV below the conduction-band bottom. (+1/0) isn't settled, and came out 5.21 eV above the valence-band top and 0.10 eV below the conduction-band bottom. No negative state was found to be stable in the gap.", "Counting from the valence-band top, the study from r²SCAN's energies, in the same gap, has (+2/+1) shallow, about 0.16 eV from the conduction-band bottom by a hydrogen-like model; (+1/0) at 5.27 eV.", "At a charge of +2, it has 4 O at 2.12 Å and 4 Ca at 2.48 Å. At a charge of +1, with one unpaired electron and 39% of the atoms' spin on seven Ca, it has 4 O at 2.11 Å and 4 Ca at 2.48 Å. At a charge of 0, it has 4 O at 2.15 Å and 4 Ca at 2.45 Å.", "At a charge of +1 and 0 a carrier has a wide orbital, which in so small a cell gains up to 0.18 eV too much by exchange with itself, so it may be bound that much less.", "No run was made at a negative charge, since the search stops where PBEsol shows no level of the defect's own for more electrons, so such a state isn't ruled out.", "HSE06 often makes so wide a gap too narrow, by a few tenths of an eV or, in the widest, by over 2 eV, so levels may lie further from one edge or both than is given, and one just inside the true gap may be missed."]}, "run_times": {"this_property": ["Our DFT code, r²SCAN single point (2 atoms, 7×7×7 k-mesh): 4 s on 4 vCPUs (Intel Xeon).", "Our DFT code, HSE06 single point (2 atoms, 6×6×6 k-mesh): 2 s on 16 vCPUs (Intel Xeon).", "Our DFT code, r²SCAN single point with band energies (2 atoms, 9×9×9 k-mesh, bands at 4 k-points): 4 s on 4 vCPUs (Intel Xeon).", "Our DFT code, r²SCAN DFPT Γ-point phonons, permittivity and Born charges with their ground state (2 atoms, 7×7×7 k-mesh, 7×7×7 k-mesh for the density and further k-points of its own for the field's response): 7 s on 4 vCPUs (Intel Xeon).", "pydefect, finite-size charge corrections, 6 runs: 2 to 3 s each on 4 vCPUs, summing to 13 s.", "Its runs, timed or not, include those on the perfect crystal, and the semilocal search for the defect's structures."]}}